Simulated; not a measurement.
{"formula": "CuAg3Zn4", "space_group": "P4/mmm", "property": "optical response and colour of a metal", "method": {"name": "r²SCAN", "program": "dft", "known_error": "In our tests on 21 metals, its reflectance near 633 nm missed the measured one by 4 percentage points in the median, but by 19 to 28 in copper, TiN and AuAl₂, and in an earlier test by 38 in VN."}, "notes": ["The spectrum is that of independent particles, without local fields or spin–orbit coupling. The free electrons' damping isn't calculated, but taken as 0.1 eV. The transitions between bands are smeared by 0.1 eV, and their lifetimes, which would smooth peaks and dips, are left out.", "A reflectance is a flat surface's at normal incidence, and the colour is that of its mirror reflection in daylight. They and ε are means over polarisations. The film is free-standing and has that mean ε, and the sunlight is AM1.5G. The sphere is far smaller than the wavelength, and a value for a range is a mean over photon energy. The dip is the lowest clear local minimum from 390 to 750 nm, and its place is only rough.", "r²SCAN puts the filled d bands of Ag too high, so any transitions from them begin too low, in a true metal by some tenths of an eV.", "The lowest plasmon is taken as the first energy at which ε₁ rises through zero with an ε₂ under 2, or under 5 if that zero is sharp. The strongest peak of energy loss can lie far higher. Over 8 eV ε₁ often grazes zero, so the plasmon can be many eV wide, and another zero could have counted. Its energy hasn't been tested against measurement."], "structure": {"cell": {"a": 2.968, "c": 13.389}, "sites": [["Cu", "1a", 0, 0, 0], ["Ag", "1b", 0, 0, 0.5], ["Ag", "2g", 0, 0, 0.2368], ["Zn", "2h", 0.5, 0.5, 0.1049], ["Zn", "2h", 0.5, 0.5, 0.3683]], "relaxed_in": "r²SCAN", "starting_structure": "a calculated one from the Alexandria database"}, "values": {"unscreened_plasma_energy_of_free_electrons_eV": 8.97, "least_unscreened_plasma_energy_over_polarisations_eV": 8.51, "polarisation_of_plasmon_and_onset": "none, as they are those of the mean ε", "lowest_plasmon_eV": 10.63, "interband_onset_eV": null, "reflectance_percent": {"450 nm": 56, "550 nm": 64, "633 nm": 79, "650 nm": 84}, "permittivity_at_633_nm": {"ε1": -11, "ε2": 5.5}, "dip_in_reflectance": {"wavelength_nm": 420, "reflectance_percent": 56}, "interband_ε2": {"0.5 eV": 56, "0.75 eV": 17, "1 eV": 5.5, "1.25 eV": 2.4, "1.5 eV": 1.4, "2 eV": 5.4, "3 eV": 10, "5 eV": 3.6}, "plasmonic_quality_−ε1/ε2_at_633_nm": 2.0, "colour_CIELAB": {"L*": 85, "a*": 5, "b*": 8, "C*": 10}, "sunlight_absorbed_by_an_opaque_piece_percent": 18, "daylight_through_a_10_nm_film_percent": 39, "width_of_hyperbolic_range_eV": 0.0, "absorption_of_a_small_sphere_in_water_um2_per_um3": {"400 to 700 nm": 22, "700 to 1350 nm": 0.66}, "mean_interband_ε2_from_800_to_2500_nm": 11}, "ground_state": {"method": "r²SCAN", "program": "dft", "energy_above_hull_meV_per_atom": 24, "magnetic_order": "none"}, "notes_on_the_results": {"notes": ["The free electrons' plasma energy is 8.97 eV (9.2 across c and 8.5 along c). With the transitions between bands, the lowest plasmon lies at 10.63 eV, where the mean ε₁ rises through zero and ε₂, with the free electrons' part, is 1.7.", "Up to 8 eV, the mean ε₂ of the transitions between bands has a local peak of 11 at 3.1 eV. It is already over 1 at 0.3 eV, the lowest energy that is looked at, so no onset is given. A clear window, in which it stays under 1 just above the plasmon, is looked for only where the plasmon lies under 5 eV.", "At 633 nm, depending on the polarisation, it reflects 82% across c and 73% along c, a contrast of 9 points.", "The absorption of a small sphere of it in water has no strong, clear peak between 0.5 and 5 eV, but rises to 140 μm² per μm³ by 5 eV. The sphere's plasmon needs ε₁ near −3.5 and a small ε₂."]}, "run_times": {"this_property": ["r²SCAN single point with independent-particle optics (8 atoms, 484 k-points, 242-point k-mesh for the optics, 101 bands, k·p interpolation between the k-points): 85 s on 4 vCPUs (AMD EPYC)."]}}